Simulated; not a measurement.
{"formula": "Mg3Au12In", "space_group": "P4/mmm", "property": "relaxed structure and formation energy", "method": {"name": "r²SCAN", "program": "dft", "known_error": "On alloys and other crystals with few anions or none in our tests, it missed measured formation enthalpies by 0.05 eV per atom and volumes by 1.5% on average. Its competing phases and elements may have used any of our builds. Put on one zero, their energies agreed within 0.13 meV per atom in nine of ten, but about one magnetic run in fifty ended in another state."}, "notes": ["A learned potential took the relaxation's first steps, and DFT finished it. No distortion of lower symmetry was looked for, except any that an order of spins or orbitals brings, so the crystal may be unstable against one.", "The values with spin–orbit coupling rest on a further run, with no atom moved. All the others leave it out.", "The hull is built from a list of measured and predicted phases of these elements, in the same method. Most of those were relaxed by a learned potential and then loosely by DFT, which in a few left the potential's cell as it was.", "In our tests the cohesive energies of 22 transition metals missed by 0.4 eV per atom on average, and a compound carries its elements' errors in proportion.", "The states at the Fermi level are averaged over about 0.1 eV.", "A label such as Mg1 counts that element's sites, in the structure's order.", "The formation energy is relative to hcp Mg, fcc Au and tetragonal In.", "Our list of phases has no other structure of this formula, so none was compared."], "structure": {"cell": {"a": 4.132, "c": 16.486}, "sites": [["Mg", "1a", 0, 0, 0], ["Mg", "2g", 0, 0, 0.2467], ["Au", "1c", 0.5, 0.5, 0], ["Au", "1d", 0.5, 0.5, 0.5], ["Au", "2h", 0.5, 0.5, 0.246], ["Au", "4i", 0, 0.5, 0.123], ["Au", "4i", 0, 0.5, 0.369], ["In", "1b", 0, 0, 0.5]], "relaxed_in": "r²SCAN", "before_relaxation": {"source": "a calculated one from the Alexandria database", "space_group": "P4/mmm", "cell": {"a": 4.133, "c": 16.978}, "sites": [["Mg", "1a", 0, 0, 0], ["Mg", "2g", 0, 0, 0.2469], ["Au", "1c", 0.5, 0.5, 0], ["Au", "1d", 0.5, 0.5, 0.5], ["Au", "2h", 0.5, 0.5, 0.2458], ["Au", "4i", 0, 0.5, 0.1231], ["Au", "4i", 0, 0.5, 0.369], ["In", "1b", 0, 0, 0.5]]}}, "values": {"formation_energy_eV_per_atom": -0.322, "energy_above_hull_meV_per_atom": 24, "cohesive_energy_eV_per_atom": 3.36, "band_gap_eV": 0.0, "states_at_fermi_level_per_eV_per_atom": 0.29, "unenhanced_sommerfeld_coefficient_mJ_per_K2_per_mol_of_atoms": 0.67, "density_g_per_cm3": 15.05, "volume_Å3_per_atom": 17.59, "magnetic_order": "none", "formation_energy_with_spin_orbit_eV_per_atom": -0.327, "band_gap_with_spin_orbit_eV": 0.0, "states_at_fermi_level_with_spin_orbit_per_eV_per_atom": 0.31, "dimensions_of_bonding": 3, "is_polar": false, "nearest_neighbours_Å": {"Au–Au": 2.89, "Mg–Au": 2.89, "Au–In": 2.92}, "neighbours": {"Mg1 and Mg2": "12 Au at 2.89 to 2.92 Å [cuboctahedron]", "Au1, Au3 and Au4": "8 Au at 2.89 to 2.92 Å and 4 Mg at 2.89 to 2.92 Å [cuboctahedron]", "Au2": "4 In at 2.92 Å and 8 Au at 2.99 Å [cuboctahedron]", "Au5": "2 Mg at 2.89 Å, 8 Au (2 at 2.90, 4 at 2.92 and 2 at 2.99 Å) and 2 In at 2.99 Å [cuboctahedron]", "In": "12 Au (4 at 2.92 and 8 at 2.99 Å) [cuboctahedron]"}, "lowest_mixture_of_other_formulas": [{"formula": "Mg3Au10", "space_group": "P6_3/m", "share_of_atoms": 0.58, "formation_energy_eV_per_atom": -0.382, "structure_is_by_analogy": true}, {"formula": "Mg2Au9", "space_group": "C2/m", "share_of_atoms": 0.295, "formation_energy_eV_per_atom": -0.304, "structure_is_by_analogy": true}, {"formula": "AuIn", "space_group": "Cmcm", "share_of_atoms": 0.125, "formation_energy_eV_per_atom": -0.28, "structure_is_from": "our own calculations"}], "energy_above_that_mixture_meV_per_atom": 24}, "notes_on_the_results": {"notes": ["The relaxed crystal is itself among the listed phases, one from Alexandria.", "No lower state came from starting with parallel spins."]}, "run_times": {"relaxation_and_ground_state": ["The learned potential PET-MAD, first guess at the structure, which DFT may not use (16 atoms): 13 s on 4 vCPUs (AMD EPYC).", "r²SCAN single point, 4 runs (16 atoms): from 30 s (144 k-points, spin-polarised, light settings) to 58 s (144 k-points, light settings) on 4 vCPUs (Intel Xeon), summing to 3.0 min.", "r²SCAN single point (16 atoms, 768 k-points): 14 s on 16 vCPUs (AMD EPYC).", "r²SCAN relaxation (16 atoms, 243 k-points, 6 steps): 11 s on 16 vCPUs (AMD EPYC).", "r²SCAN single point with band energies (16 atoms, 196 k-points, bands at 102 k-points): 16 s on 16 vCPUs (AMD EPYC).", "r²SCAN single point with density of states (16 atoms, 98 k-points, 784-point k-mesh for the density of states): 16 s on 16 vCPUs (Intel Xeon).", "r²SCAN+SOC single point with density of states (16 atoms, 98 k-points, 784-point k-mesh for the density of states): 82 s on 16 vCPUs (Intel Xeon).", "Together these used 50 vCPU-minutes."]}}